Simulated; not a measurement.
{"formula": "ScMgAl2", "space_group": "P4/mmm", "property": "optical response and colour of a metal", "method": {"name": "r²SCAN", "program": "dft", "known_error": "In our tests on 21 metals, its reflectance near 633 nm missed the measured one by 4 percentage points in the median, but by 19 to 28 in copper, TiN and AuAl₂, and in an earlier test by 38 in VN."}, "notes": ["The spectrum is that of independent particles, without local fields or spin–orbit coupling. The free electrons' damping isn't calculated, but taken as 0.1 eV. The transitions between bands are smeared by 0.1 eV, and their lifetimes, which would smooth peaks and dips, are left out.", "A reflectance is a flat surface's at normal incidence, and the colour is that of its mirror reflection in daylight. They and ε are means over polarisations. The film is free-standing and has that mean ε, and the sunlight is AM1.5G. The sphere is far smaller than the wavelength, and a value for a range is a mean over photon energy.", "The lowest plasmon is taken as the first energy at which ε₁ rises through zero with an ε₂ under 2, or under 5 if that zero is sharp. The strongest peak of energy loss can lie far higher. Over 8 eV ε₁ often grazes zero, so the plasmon can be many eV wide, and another zero could have counted. Its energy hasn't been tested against measurement."], "values": {"unscreened_plasma_energy_of_free_electrons_eV": 5.12, "least_unscreened_plasma_energy_over_polarisations_eV": 5.07, "polarisation_of_plasmon_and_onset": "none, as they are those of the mean ε", "lowest_plasmon_eV": 14.24, "interband_onset_eV": null, "reflectance_percent": {"450 nm": 58, "550 nm": 59, "633 nm": 60, "650 nm": 60}, "permittivity_at_633_nm": {"ε1": -2.3, "ε2": 28}, "interband_ε2": {"0.5 eV": 26, "0.75 eV": 23, "1 eV": 20, "1.25 eV": 16, "1.5 eV": 23, "2 eV": 27, "3 eV": 14, "5 eV": 10}, "plasmonic_quality_−ε1/ε2_at_633_nm": 0.08, "colour_CIELAB": {"L*": 81, "a*": 1, "b*": 1, "C*": 1}, "sunlight_absorbed_by_an_opaque_piece_percent": 41, "daylight_through_a_10_nm_film_percent": 18, "width_of_hyperbolic_range_eV": 0.0, "absorption_of_a_small_sphere_in_water_um2_per_um3": {"400 to 700 nm": 13, "700 to 1350 nm": 5.3}, "mean_interband_ε2_from_800_to_2500_nm": 21}, "structure": {"cell": {"a": 4.224, "c": 4.172}, "sites": [["Sc", "1a", 0, 0, 0], ["Mg", "1c", 0.5, 0.5, 0], ["Al", "2e", 0, 0.5, 0.5]], "relaxed_in": "r²SCAN", "starting_structure": "a calculated one from the Alexandria database"}, "ground_state": {"method": "r²SCAN", "program": "dft", "energy_above_hull_meV_per_atom": 38, "magnetic_order": "none"}, "notes_on_the_results": {"notes": ["The free electrons' plasma energy is 5.12 eV (5.1 across c and 5.2 along c). The mean ε₁ first rises through zero at 1.19 eV, but with an ε₂ of 18 that is too damped to count as a plasmon. The lowest zero that is sharp, or has little loss, is the plasmon at 14.24 eV.", "Up to 8 eV, the mean ε₂ of the transitions between bands has local peaks of 32 at 1.8 eV and 13 at 4.7 eV. It is already over 1 at 0.3 eV, the lowest energy that is looked at, so no onset is given. A clear window, in which it stays under 1 just above the plasmon, is looked for only where the plasmon lies under 5 eV.", "At 633 nm, depending on the polarisation, it reflects 62% across c and 57% along c, a contrast of 5 points.", "The absorption of a small sphere of it in water has no strong, clear peak between 0.5 and 5 eV, but rises to 44 μm² per μm³ by 5 eV. The sphere's plasmon needs ε₁ near −3.5 and a small ε₂.", "From 3.94 eV to 4.76 eV, ε₁ is negative for one polarisation and positive for another, and that is the widest of several such stretches. But to count as hyperbolic it has to be larger in size than ε₂ in both, and no such range is 0.05 eV wide. Within that stretch it comes nearest at 4.60 eV, where ε is −6.7 + 13i across c and 2.2 + 12i along c."]}, "run_times": {"this_property": ["r²SCAN single point with independent-particle optics (4 atoms, 768 k-points, 384-point k-mesh for the optics, 43 bands, k·p interpolation between the k-points): 27 s on 4 vCPUs (Intel Xeon)."]}}